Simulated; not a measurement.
{"series": "Capture at the levels of Sn_Si–Zn_Si in silicon", "what_changes": "the charge", "about": "These values are gathered from the members' own records, and the series may have further members that aren't given here. A pair of members is compared in the methods that have both. The methods disagree on it if two put it in opposite orders, each by more than any stated margin, and it's otherwise too close to tell if one is within that margin. Signs are counted likewise. A percentage is null where the mean size is within the margin. Agreement between methods doesn't show that they're right.", "quantities": [{"quantity": "the level above the valence band, in eV", "methods_and_checks": ["DFT, in supercells of 120 to 224 sites, with the screened hybrid HSE06, r²SCAN with 1/ε∞ of exact exchange (DD-r²SCAN), the middle-range hybrid HISS and plain r²SCAN. Each has its own band edges and its own curves, along the line between the two charges' minima. A small v is a vacancy. HSE06's levels passed their lab check, missing 55 measured ones, mostly in Si, Ge and GaN, by 0.13 eV on average (10% of the gap), while HISS's and r²SCAN's failed it. HSE06's differences within a host missed by 0.14 eV, nearly their own mean size, its only three in oxides were about 0.4 eV too shallow, and no gate oxide or silicon nitride was checked."], "members": [{"member": "(0/-1)", "HSE06": 0.46, "DD-r²SCAN": 0.41, "HISS": 0.56, "r²SCAN": 0.27}, {"member": "(-1/-2)", "HSE06": 0.94, "DD-r²SCAN": 0.92, "HISS": 1.12, "r²SCAN": 0.73}], "agreement": {"margin": 0.03, "all methods": {"on_each_member's_sign": {"agree": 2, "disagree": 0}, "on_each_pair's_order": {"disagree": 0}}, "DD-r²SCAN against HSE06": {"on_each_member's_sign": {"agree": 2, "disagree": 0}, "on_each_pair's_order": {"disagree": 0}, "mean_difference": -0.035, "mean_absolute_difference_as_percent_of_the_mean_size": 5.0, "mean_absolute_difference_in_changes_between_members_as_percent_of_their_mean_size": 6.3}, "HISS against HSE06": {"on_each_member's_sign": {"agree": 2, "disagree": 0}, "on_each_pair's_order": {"disagree": 0}, "mean_difference": 0.14, "mean_absolute_difference_as_percent_of_the_mean_size": 20.0, "mean_absolute_difference_in_changes_between_members_as_percent_of_their_mean_size": 16.7}, "r²SCAN against HSE06": {"on_each_member's_sign": {"agree": 2, "disagree": 0}, "on_each_pair's_order": {"disagree": 0}, "mean_difference": -0.2, "mean_absolute_difference_as_percent_of_the_mean_size": 28.6, "mean_absolute_difference_in_changes_between_members_as_percent_of_their_mean_size": 4.2}}}, {"quantity": "the mean of the two charges' relaxation energies, in eV", "methods_and_checks": ["DFT, in supercells of 120 to 224 sites, with the screened hybrid HSE06, r²SCAN with 1/ε∞ of exact exchange (DD-r²SCAN), the middle-range hybrid HISS and plain r²SCAN. Each has its own band edges and its own curves, along the line between the two charges' minima. A small v is a vacancy. These missed their lab check: 20 in HSE06, mostly in GaN, were too large by 0.17 eV on average (53% of their mean), as an offset and not a factor, though changes within a host were good to 28%."], "members": [{"member": "(0/-1)", "HSE06": 0.11, "DD-r²SCAN": 0.09, "HISS": 0.13, "r²SCAN": 0.07}, {"member": "(-1/-2)", "HSE06": 0.14, "DD-r²SCAN": 0.13, "HISS": 0.16, "r²SCAN": 0.11}], "agreement": {"margin": 0.03, "all methods": {"on_each_member's_sign": {"agree": 2, "disagree": 0}, "on_each_pair's_order": {"agree": 0, "disagree": 0}}, "DD-r²SCAN against HSE06": {"on_each_member's_sign": {"agree": 2, "disagree": 0}, "on_each_pair's_order": {"agree": 0, "disagree": 0}, "mean_difference": -0.015, "mean_absolute_difference_as_percent_of_the_mean_size": 12.0, "mean_absolute_difference_in_changes_between_members_as_percent_of_their_mean_size": 33.3}, "HISS against HSE06": {"on_each_member's_sign": {"agree": 2, "disagree": 0}, "on_each_pair's_order": {"agree": 0, "disagree": 0}, "mean_difference": 0.02, "mean_absolute_difference_as_percent_of_the_mean_size": 16.0, "mean_absolute_difference_in_changes_between_members_as_percent_of_their_mean_size": 0.0}, "r²SCAN against HSE06": {"on_each_member's_sign": {"agree": 2, "disagree": 0}, "on_each_pair's_order": {"agree": 0, "disagree": 0}, "mean_difference": -0.035, "mean_absolute_difference_as_percent_of_the_mean_size": 28.0, "mean_absolute_difference_in_changes_between_members_as_percent_of_their_mean_size": 33.3}}}, {"quantity": "the classical barrier to capturing an electron, in eV, where the level is in the gap and the curves give one under 2.5", "methods_and_checks": ["DFT, in supercells of 120 to 224 sites, with the screened hybrid HSE06, r²SCAN with 1/ε∞ of exact exchange (DD-r²SCAN), the middle-range hybrid HISS and plain r²SCAN. Each has its own band edges and its own curves, along the line between the two charges' minima. A small v is a vacancy. These missed their lab check: half of 16 in HSE06 were 0.12 to 2.3 eV where the measured activation energy is under 0.09, so a high one doesn't show that the real capture is slow."], "members": [{"member": "(0/-1)", "note": "HSE06's, DD-r²SCAN's and HISS's rest on an extended curve."}, {"member": "(-1/-2)", "HSE06": 0.01, "DD-r²SCAN": 0.01, "HISS": 0.03, "r²SCAN": 0.01}]}]}